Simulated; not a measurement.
{"material": "amorphous SiO₂/largely crystalline HfO₂ with an oxide layer of 50% Al and 50% Ce, at 10.9×10¹⁴ cations/cm²", "family": "thinner and thicker dipole layers between amorphous silica and largely crystalline hafnia", "design": {"dopant": "Al", "codopant": "Ce", "share": 50, "cations": 12}, "added_cations_1e14_per_cm2": {"Al": 5.44, "Ce": 5.44}, "method": "Learned potentials made this structure. NEP89 quenched the two films, and PET-MAD relaxed them, and then, with every mass set to 25 u, melted the middle of the stack at 5000 K, held it at 3200 K for 4.5 ps, cooled it to 1400 K in 9 ps and then to 100 K, and relaxed it. r²SCAN at 500 eV (PAW, Γ point, dipole correction) then relaxed it for up to 12 steps, towards 0.12 eV/Å. Atoms tagged 0 stayed where the potentials put them, and those tagged 2 moved as one body. The undoped stacks' and crystalline oxides' values were calculated beforehand in the DFT code, with the same PAW files. A threshold shift is the vacuum step of a blank, which is the same stack with a layer of HfO₂, less this stack's. The blank's layer has as many cations as this one. What HSE06 adds to the blank is taken from a blank with eight. No cell was tested for whether bonds still join the silica to the hafnia.", "check_against_measurements": "At this dose the method failed its check. With La, Al and Y, mean shifts from the blank were 0.37 V off, where predicting no shift gives 0.29, though the three came out in the measured order. From the stack with no layer, which wasn't the check's zero, they were 0.20 V off. The measured values were interpolated or scaled from other doses, and the other elements and quantities are unchecked at this one. Measured with Al alone, in other stacks: +40 mV for each 10¹⁴/cm² (Suarez-Segovia et al., IEEE Electron Device Letters), and +0.12 V for 0.56 nm of its oxide (Zheng et al., IEEE Transactions on Electron Devices, 2022). No measured shift was compared for Ce.", "limits": "There is no silicon channel, gate metal or fixed charge, and the layer was put at the interface by hand. The potentials have no explicit long-range electrostatics. PET-MAD's energies favour large dipoles more than r²SCAN's do, so it probably exaggerates differences between layers. The slab's free faces can set its gap. The melt's height is fixed by an assumed volume for each oxide, which the added thickness mostly repeats.", "note": "This is one small glass. Its step scatters from glass to glass by 0.6 to 1.2 V, depending on the layer, so only the mean of many is a prediction. A state's shares are as the DFT code divides it among the atoms, and another division would give other shares.", "zero_of_the_shifts": "The blank only adds HfO₂ to HfO₂, which should shift nothing, yet its vacuum step lies 0.41 ± 0.05 V from that of the stack with no layer, for an unknown cause. So the zero of these shifts is unsure by about that much, and those from the blank were mostly more negative than the measured ones.", "threshold_shift_of_all_cells_V": {"mean": -0.475, "standard_error": 0.065, "cells": 122, "mean_from_the_stack_with_no_layer": -0.058}, "left_out_of_the_mean_because": "the gap was under 0.2 eV", "r2SCAN": {"vacuum_step_hafnia_less_silica_eV": -0.542, "slab_gap_eV": 0.082, "highest_filled_state_shares": {"Si": 0.0, "O": 0.93, "Hf": 0.03, "Al": 0.01, "Ce": 0.03}, "lowest_empty_state_shares": {"Si": 0.0, "O": 0.04, "Hf": 0.0, "Al": 0.0, "Ce": 0.96}, "threshold_shift_V": -0.807, "largest_force_left_eV_per_angstrom": 0.093, "dopants": {"Al": {"effective_coordination_number": 4.64, "oxygen_bond_angstrom": 1.842, "share_of_its_oxygens_on_Si": 0.07, "share_of_its_oxygens_on_Hf": 0.85}, "Ce": {"effective_coordination_number": 4.83, "oxygen_bond_angstrom": 2.235, "share_of_its_oxygens_on_Si": 0.46, "share_of_its_oxygens_on_Hf": 0.42}}, "Si_O_Si_bridges": 43, "oxygens_on_one_Si": 11, "O_O_bonds": 0}, "structure_from_the_learned_potentials": {"cell_angstrom": [10.5, 10.5, 30.0], "elements": "Si O Si Si Si O O O O Si O O Si O O O O O Si O O Si O O Si Si O Si O Si O O O O Si O O Si O Si O O O Si Si O Si Si Si O Si O O O Si O O O O O O O O Si O O O O O Si O O O Hf Hf Hf Hf Hf Hf O Hf O Hf O O O O O Hf Hf O O O O Hf O O O Hf O O O O O Hf O O O O Hf Hf Hf Hf O O O O O O O O Hf O Hf O O O Hf O O O O Hf O O O O Hf O Hf O O Hf O O O Al Ce O O Al Ce O O Ce O O O O Al Al O Al O O O Ce O O Ce Al Ce O O O O O", "tags": "111101100011101111100011001001100010010001111001001111000110010000110111121221211111212122211222211112121211212212112211112112211122112222221222111111111111111111111111111111111", "positions_angstrom": [[9.345, 7.786, 12.082], [7.691, 7.312, 12.248], [6.53, 8.385, 11.787], [2.232, 7.145, 9.52], [8.864, 7.868, 6.384], [3.634, 1.371, 14.034], [1.385, 5.839, 10.012], [5.533, 2.681, 6.722], [7.373, 4.471, 6.082], [2.384, 2.802, 8.937], [2.75, 9.775, 12.796], [9.565, 4.42, 10.229], [5.773, 4.184, 11.574], [10.433, 10.126, 8.612], [4.1, 10.063, 10.482], [8.758, 1.388, 9.765], [9.281, 7.912, 10.328], [3.561, 1.912, 9.702], [7.973, 7.55, 9.465], [9.747, 3.645, 5.433], [7.304, 3.575, 8.526], [9.928, 2.061, 5.813], [5.891, 8.8, 17.666], [9.595, 9.518, 12.143], [4.35, 5.27, 8.841], [6.373, 3.944, 7.232], [2.48, 8.113, 10.806], [0.784, 9.171, 7.6], [3.167, 4.187, 8.722], [4.816, 2.408, 13.619], [0.771, 4.161, 12.116], [6.188, 0.344, 5.703], [8.029, 0.079, 7.548], [1.421, 7.861, 8.286], [0.253, 5.207, 11.013], [2.064, 2.247, 7.474], [4.922, 0.519, 8.055], [7.526, 1.844, 10.801], [10.311, 8.581, 6.463], [8.949, 4.845, 6.214], [3.718, 6.763, 8.921], [4.316, 3.717, 14.457], [10.25, 6.405, 11.957], [8.469, 4.652, 9.072], [4.72, 0.794, 9.642], [1.906, 10.106, 6.917], [2.13, 1.106, 6.34], [8.438, 10.404, 12.94], [5.07, 1.144, 6.555], [5.334, 5.141, 7.573], [3.584, 9.021, 11.632], [4.938, 8.193, 12.093], [6.182, 1.121, 10.268], [7.624, 5.961, 9.494], [7.746, 10.481, 5.942], [3.649, 1.097, 5.757], [9.071, 6.394, 5.709], [5.103, 4.892, 10.251], [4.836, 2.915, 12.067], [9.815, 1.931, 7.442], [0.899, 1.515, 5.342], [6.991, 9.692, 12.651], [9.45, 4.824, 7.771], [9.256, 0.728, 8.381], [8.181, 7.773, 7.869], [7.981, 8.925, 5.503], [5.986, 5.203, 12.805], [7.172, 3.407, 11.088], [8.751, 1.072, 5.225], [0.155, 3.402, 13.442], [6.732, 8.397, 10.146], [1.136, 2.477, 9.894], [10.006, 8.688, 19.894], [6.966, 9.131, 24.346], [5.577, 7.559, 19.221], [8.716, 6.547, 23.247], [5.213, 1.295, 23.244], [3.25, 5.378, 20.642], [5.213, 6.544, 23.248], [3.657, 10.373, 16.251], [7.018, 4.956, 20.667], [3.258, 6.917, 14.29], [8.831, 2.116, 19.013], [8.592, 3.686, 20.53], [1.712, 10.426, 24.715], [9.92, 5.919, 15.751], [10.468, 5.138, 22.767], [1.585, 6.481, 21.024], [10.465, 9.134, 24.346], [1.713, 6.545, 23.251], [10.461, 10.387, 22.762], [1.919, 1.186, 21.084], [6.94, 0.887, 18.908], [3.462, 10.382, 22.76], [10.465, 3.881, 24.348], [6.965, 2.408, 22.956], [1.712, 2.732, 24.772], [1.689, 3.969, 21.027], [5.354, 0.433, 17.498], [9.299, 1.237, 16.97], [8.737, 6.298, 21.186], [8.716, 7.982, 24.773], [0.13, 1.159, 19.269], [5.213, 10.424, 24.717], [6.747, 10.34, 20.636], [10.465, 7.664, 22.956], [7.878, 3.285, 17.661], [9.574, 7.65, 13.791], [8.712, 10.424, 24.721], [1.305, 7.813, 19.134], [8.715, 1.296, 23.246], [3.465, 9.131, 24.345], [0.245, 10.329, 20.699], [1.714, 7.985, 24.775], [5.786, 3.884, 19.615], [3.432, 6.964, 19.272], [6.966, 10.381, 22.761], [3.463, 7.657, 22.959], [5.093, 0.947, 21.18], [8.848, 8.811, 16.618], [4.999, 9.046, 20.496], [6.061, 4.121, 17.642], [10.464, 2.415, 22.953], [1.685, 2.606, 19.516], [5.015, 5.954, 17.526], [6.965, 7.658, 22.957], [8.711, 5.173, 24.718], [10.273, 10.078, 16.133], [7.376, 8.52, 19.987], [6.701, 0.086, 16.056], [5.214, 2.732, 24.77], [3.46, 5.13, 22.765], [10.373, 4.947, 20.558], [1.852, 6.943, 17.357], [6.962, 5.132, 22.762], [3.463, 2.408, 22.957], [5.212, 5.173, 24.72], [3.463, 3.88, 24.348], [8.716, 2.732, 24.774], [1.711, 1.297, 23.242], [2.962, 4.392, 18.897], [5.214, 7.983, 24.771], [6.964, 3.879, 24.346], [1.714, 5.174, 24.727], [3.718, 0.163, 18.873], [2.252, 1.934, 17.712], [2.638, 10.328, 14.633], [8.309, 6.0, 14.496], [8.686, 0.812, 20.979], [7.264, 6.222, 19.085], [3.215, 5.804, 17.751], [1.268, 6.781, 15.181], [1.103, 9.557, 17.771], [2.995, 4.99, 16.178], [7.84, 2.1, 15.523], [0.421, 1.83, 12.968], [6.315, 2.011, 14.076], [6.74, 4.658, 15.668], [5.226, 6.168, 21.066], [7.115, 8.835, 16.3], [8.734, 7.377, 19.71], [2.026, 9.254, 20.458], [3.626, 10.271, 20.72], [8.257, 1.312, 12.145], [1.326, 8.97, 15.064], [1.144, 3.848, 14.631], [4.921, 5.854, 14.823], [9.132, 3.672, 13.934], [0.033, 3.584, 19.026], [0.898, 0.821, 11.307], [2.472, 0.152, 17.565], [2.661, 2.849, 15.753], [1.407, 0.907, 15.466], [6.711, 7.46, 15.214], [10.222, 6.396, 19.135], [8.927, 0.228, 14.442], [5.211, 2.423, 17.002]]}, "structure_after_r2SCAN": {"cell_angstrom": [10.5, 10.5, 30.0], "elements": "Si O Si Si Si O O O O Si O O Si O O O O O Si O O Si O O Si Si O Si O Si O O O O Si O O Si O Si O O O Si Si O Si Si Si O Si O O O Si O O O O O O O O Si O O O O O Si O O O Hf Hf Hf Hf Hf Hf O Hf O Hf O O O O O Hf Hf O O O O Hf O O O Hf O O O O O Hf O O O O Hf Hf Hf Hf O O O O O O O O Hf O Hf O O O Hf O O O O Hf O O O O Hf O Hf O O Hf O O O Al Ce O O Al Ce O O Ce O O O O Al Al O Al O O O Ce O O Ce Al Ce O O O O O", "tags": "111101100011101111100011001001100010010001111001001111000110010000110111121221211111212122211222211112121211212212112211112112211122112222221222111111111111111111111111111111111", "positions_angstrom": [[9.342, 7.812, 12.013], [7.679, 7.29, 12.122], [6.516, 8.375, 11.712], [2.229, 7.124, 9.493], [8.864, 7.868, 6.384], [3.423, 1.482, 13.82], [1.38, 5.822, 9.969], [5.533, 2.681, 6.722], [7.373, 4.471, 6.082], [2.384, 2.802, 8.937], [2.657, 9.868, 12.611], [9.55, 4.439, 10.229], [5.762, 4.222, 11.522], [10.433, 10.126, 8.612], [4.081, 10.014, 10.402], [8.737, 1.399, 9.747], [9.282, 7.902, 10.276], [3.509, 1.861, 9.71], [7.951, 7.539, 9.442], [9.747, 3.645, 5.433], [7.304, 3.575, 8.526], [9.928, 2.061, 5.813], [5.722, 8.834, 17.38], [9.654, 9.608, 11.976], [4.35, 5.27, 8.841], [6.373, 3.944, 7.232], [2.44, 8.102, 10.778], [0.784, 9.171, 7.6], [3.167, 4.187, 8.722], [4.654, 2.491, 13.472], [0.773, 4.164, 12.062], [6.188, 0.344, 5.703], [8.029, 0.079, 7.548], [1.421, 7.861, 8.286], [0.25, 5.23, 10.986], [2.064, 2.247, 7.474], [4.922, 0.519, 8.055], [7.495, 1.869, 10.768], [10.311, 8.581, 6.463], [8.949, 4.845, 6.214], [3.718, 6.763, 8.921], [4.191, 3.804, 14.309], [10.295, 6.445, 11.944], [8.46, 4.656, 9.064], [4.71, 0.782, 9.628], [1.906, 10.106, 6.917], [2.13, 1.106, 6.34], [8.454, 10.421, 12.81], [5.07, 1.144, 6.555], [5.334, 5.141, 7.573], [3.568, 8.996, 11.568], [4.922, 8.211, 12.056], [6.145, 1.134, 10.272], [7.605, 5.956, 9.478], [7.746, 10.481, 5.942], [3.649, 1.097, 5.757], [9.071, 6.394, 5.709], [5.125, 4.956, 10.219], [4.723, 3.014, 11.926], [9.815, 1.931, 7.442], [0.899, 1.515, 5.342], [7.027, 9.675, 12.536], [9.45, 4.824, 7.771], [9.256, 0.728, 8.381], [8.181, 7.773, 7.869], [7.981, 8.925, 5.503], [5.998, 5.25, 12.732], [7.148, 3.43, 11.047], [8.751, 1.072, 5.225], [0.047, 3.366, 13.3], [6.702, 8.403, 10.075], [1.126, 2.413, 9.902], [9.809, 8.717, 19.604], [6.763, 9.167, 24.031], [5.39, 7.599, 18.939], [8.513, 6.582, 22.932], [5.01, 1.331, 22.93], [3.071, 5.398, 20.322], [5.01, 6.58, 22.933], [3.523, 10.386, 15.996], [6.818, 4.994, 20.378], [3.062, 7.009, 13.894], [8.631, 2.149, 18.788], [8.388, 3.726, 20.244], [1.509, 10.462, 24.401], [9.794, 5.858, 15.428], [10.266, 5.174, 22.453], [1.389, 6.502, 20.695], [10.262, 9.169, 24.032], [1.51, 6.581, 22.937], [10.258, 10.423, 22.448], [1.723, 1.214, 20.778], [6.752, 0.907, 18.623], [3.259, 10.418, 22.446], [10.262, 3.917, 24.034], [6.762, 2.444, 22.642], [1.509, 2.767, 24.457], [1.517, 4.012, 20.726], [5.221, 0.47, 17.239], [9.132, 1.268, 16.753], [8.53, 6.336, 20.86], [8.512, 8.018, 24.459], [-0.071, 1.207, 18.997], [5.01, 10.459, 24.402], [6.55, 10.353, 20.356], [10.262, 7.7, 22.642], [7.67, 3.287, 17.391], [9.493, 7.794, 13.682], [8.509, 10.46, 24.406], [1.119, 7.832, 18.879], [8.512, 1.332, 22.932], [3.262, 9.167, 24.03], [0.053, 10.35, 20.401], [1.511, 8.021, 24.46], [5.555, 3.93, 19.34], [3.246, 7.005, 18.975], [6.763, 10.417, 22.446], [3.26, 7.693, 22.644], [4.9, 0.971, 20.861], [8.706, 8.814, 16.443], [4.83, 9.039, 20.269], [5.88, 4.18, 17.38], [10.261, 2.451, 22.639], [1.462, 2.637, 19.254], [4.81, 6.005, 17.21], [6.762, 7.694, 22.643], [8.508, 5.209, 24.404], [10.132, 10.106, 15.97], [7.185, 8.539, 19.672], [6.59, 0.123, 15.805], [5.011, 2.767, 24.456], [3.257, 5.166, 22.45], [10.178, 5.0, 20.255], [1.654, 7.05, 17.064], [6.759, 5.168, 22.448], [3.26, 2.444, 22.643], [5.009, 5.208, 24.406], [3.26, 3.916, 24.034], [8.513, 2.768, 24.459], [1.508, 1.333, 22.928], [2.734, 4.459, 18.535], [5.012, 8.018, 24.457], [6.761, 3.915, 24.032], [1.511, 5.21, 24.413], [3.626, 0.077, 18.596], [2.197, 1.909, 17.555], [2.477, 10.425, 14.484], [8.109, 5.992, 14.316], [8.481, 0.856, 20.676], [7.064, 6.23, 18.755], [3.005, 5.901, 17.447], [1.095, 6.873, 14.878], [0.957, 9.611, 17.558], [2.788, 5.187, 15.829], [7.722, 2.138, 15.312], [0.369, 1.786, 12.763], [6.131, 2.029, 13.9], [6.611, 4.746, 15.463], [5.036, 6.203, 20.748], [6.983, 8.874, 16.065], [8.54, 7.406, 19.375], [1.836, 9.281, 20.19], [3.452, 10.268, 20.451], [8.193, 1.35, 12.114], [1.189, 9.089, 14.826], [0.958, 3.753, 14.547], [4.701, 5.979, 14.62], [9.006, 3.605, 13.687], [-0.176, 3.625, 18.74], [1.013, 0.727, 11.239], [2.361, 0.141, 17.338], [2.548, 2.936, 15.647], [1.272, 0.995, 15.33], [6.555, 7.522, 14.961], [10.024, 6.424, 18.819], [8.908, 0.243, 14.305], [5.016, 2.478, 16.745]]}, "run_times": ["melt and quench of 2 cells with the learned potential PET-MAD, 64 runs (177 atoms): 2,208 to 4,843 s each on 4 vCPUs (AMD EPYC, Intel Xeon).", "r²SCAN relaxation, 127 runs (177 atoms): 506 to 12,526 s each on 16 vCPUs (AMD EPYC, Intel Xeon).", "HSE06 single point, 4 runs (177 atoms): 598 to 713 s each on 16 vCPUs (AMD EPYC).", "r²SCAN relaxation, with no result as it passed its time limit: 21,604 s on 16 vCPUs (AMD EPYC)."]}